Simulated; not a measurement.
{"formula": "ZnSc2Te4", "space_group": "Fd-3m", "property": "orbital make-up of the electronic states", "method": {"name": "r²SCAN+rVV10, with Löwdin's projections of the states", "program": "our DFT code", "known_error": "In our tests on 61 crystals, our DFT code and VASP agreed within 0.05 eV on a centre and 1 point on a share nine times in ten, but another choice of orbitals often changes a share by 10 to 60% of itself, and typically moves a centre by 0.1 eV, or by 0.3 for an early metal's d and 0.7 for a metal's p."}, "notes": ["Our DFT code projects the states on free atoms' orbitals, made orthogonal by Löwdin's method, and our own script averages over energy, so counts and shares are approximate.", "A shell's centre is the mean energy of the middle 80% of its filled states, over all its element's atoms, and its marks are the means around their 10% and 90% points. Its count includes its share of the bonds, so a formally empty shell has one too.", "In our tests against measurement (in arXiv:1505.05245 and arXiv:2007.11150), r²SCAN put the d states of Zn and Cd 1.6 to 3.2 eV too high.", "Energies are from the Fermi level, and states are counted down to −17 eV. A shell may have gaps between its marks, so its centre is a mean and needn't be a level. Weight in a distant band can pull a mark far out, and the centre too.", "Densities of states are of both spins, and are converged to about 5%, except beside narrow peaks and in dips. Those at the Fermi level are averaged over about 0.1 eV, so beside a steep edge they take in its tail.", "The rest of the states lies in shells that aren't named, such as most elements' outer s, or in no orbital, as between the atoms. Most metals' empty p shells aren't projected on, so their neighbours' counts and shares take in part of that weight.", "The d shell of Sc is wide enough to take in part of the neighbours' states, so its weight in the filled states and at the Fermi level can be too high.", "These states are calculated without spin–orbit coupling, which would split Te 5p."], "caution": "The crystal's structure or ground state is in some doubt; see the notes after the results.", "values": {"filled_shells": {"Zn 3d": {"electrons_per_atom": 10.0, "centre_eV": -7.36, "lower_mark_eV": -7.4, "upper_mark_eV": -7.3}, "Sc 3d": {"electrons_per_atom": 1.7, "centre_eV": -2.36, "lower_mark_eV": null, "upper_mark_eV": -1.2}, "Te 5s": {"electrons_per_atom": 1.8, "centre_eV": -11.02, "lower_mark_eV": -11.5, "upper_mark_eV": -9.6}, "Te 5p": {"electrons_per_atom": 4.8, "centre_eV": -2.46, "lower_mark_eV": -4.4, "upper_mark_eV": -1.1}}, "states_at_the_fermi_level_per_eV_per_atom": 0.033, "mean_states_per_eV_per_atom_in_ranges_from_the_fermi_level": {"−1.5 to 0 eV": 0.46, "−0.3 to 0 eV": 0.079, "0 to 0.3 eV": 0.022, "0 to 1.5 eV": 0.26}, "shares_at_the_fermi_level_percent": {"Te 5p": 71, "Sc 3d": 20, "Zn 3d": 1, "the rest": 8}, "states_at_the_fermi_level_per_eV_per_atom_of_its_element": {"Zn 3d": 0.001, "Sc 3d": 0.023, "Te 5s": 0.0, "Te 5p": 0.041}}, "structure": {"origin_choice": 2, "cell": {"a": 11.831}, "sites": [["Zn", "8a", 0.125, 0.125, 0.125], ["Sc", "16d", 0.5, 0.5, 0.5], ["Te", "32e", 0.2537, 0.2537, 0.2537]], "relaxed_in": "r²SCAN+rVV10", "starting_structure": "a calculated one from the Alexandria database"}, "ground_state": {"method": "r²SCAN+rVV10", "program": "our DFT code", "energy_above_hull_meV_per_atom": 17, "magnetic_order": "none"}, "notes_on_the_results": {"notes": ["Part of Sc 3d lies far down, among the s bands, which pull its lower mark down to −7.2 eV, so that isn't given as a value.", "Within 1.5 eV of the Fermi level the density of states, per eV and atom and averaged over about 0.1 eV, is highest (1.37) at −1.30 eV. It stays above half of that from −1.48 to −1.12 eV. Within 1.5 eV of the Fermi level it is lowest (0.020) at +0.10 eV.", "The remaining notes are on the crystal's structure and ground state.", "The ground state's bands, in r²SCAN+rVV10, touch or overlap only slightly, and that functional can close a real gap."]}, "run_times": {"this_property": ["Our DFT code, r²SCAN+rVV10 single point with density of states (14 atoms, 5×5×5 k-mesh, 10×10×10 k-mesh for the density of states): 22 s on 16 vCPUs (AMD EPYC)."]}}